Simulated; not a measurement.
{"formula": "Y6Pd5Ga", "space_group": "Cmmm", "property": "orbital make-up of the electronic states", "method": {"name": "r²SCAN, with Löwdin's projections of the states", "program": "our DFT code", "known_error": "In our tests on 61 crystals, our DFT code and VASP agreed within 0.05 eV on a centre and 1 point on a share nine times in ten, but another choice of orbitals often changes a share by 10 to 60% of itself, and typically moves a centre by 0.1 eV, or by 0.3 for an early metal's d and 0.7 for a metal's p."}, "notes": ["Our DFT code projects the states on free atoms' orbitals, made orthogonal by Löwdin's method, and our own script averages over energy, so counts and shares are approximate.", "A shell's centre is the mean energy of the middle 80% of its filled states, over all its element's atoms, and its marks are the means around their 10% and 90% points. Its count includes its share of the bonds, so a formally empty shell has one too.", "Energies are from the Fermi level, and states are counted down to −12 eV, or −17 for Y 4d, Ga 4s and Ga 4p. A shell may have gaps between its marks, so its centre is a mean and needn't be a level. Weight in a distant band can pull a mark far out, and the centre too.", "Densities of states are of both spins, and are converged to about 5%, except beside narrow peaks and in dips. Those at the Fermi level are averaged over about 0.1 eV, so beside a steep edge they take in its tail.", "The rest of the states lies in shells that aren't named, such as most elements' outer s, or in no orbital, as between the atoms. Most metals' empty p shells aren't projected on, so their neighbours' counts and shares take in part of that weight.", "The d shell of Y is wide enough to take in part of the neighbours' states, so its weight in the filled states and at the Fermi level can be too high."], "values": {"filled_shells": {"Y 4d": {"electrons_per_atom": 2.0, "centre_eV": -2.33, "lower_mark_eV": -4.3, "upper_mark_eV": -0.3}, "Pd 4d": {"electrons_per_atom": 9.3, "centre_eV": -3.35, "lower_mark_eV": -4.0, "upper_mark_eV": -2.4}, "Ga 4s": {"electrons_per_atom": 1.2, "centre_eV": -6.38, "lower_mark_eV": -7.2, "upper_mark_eV": -2.5}, "Ga 4p": {"electrons_per_atom": 2.4, "centre_eV": -2.05, "lower_mark_eV": -4.2, "upper_mark_eV": -0.4}}, "states_at_the_fermi_level_per_eV_per_atom": 0.64, "mean_states_per_eV_per_atom_in_ranges_from_the_fermi_level": {"−1.5 to 0 eV": 0.52, "−0.3 to 0 eV": 0.62, "0 to 0.3 eV": 0.61, "0 to 1.5 eV": 0.83}, "shares_at_the_fermi_level_percent": {"Y 4d": 55, "Pd 4d": 13, "Ga 4p": 9, "the rest": 21}, "states_at_the_fermi_level_per_eV_per_atom_of_its_element": {"Y 4d": 0.71, "Pd 4d": 0.21, "Ga 4s": 0.033, "Ga 4p": 0.73}}, "structure": {"cell": {"a": 4.98, "b": 14.958, "c": 6.991}, "sites": [["Y", "4k", 0, 0, 0.2443], ["Y", "8n", 0, 0.3315, 0.25], ["Pd", "2b", 0.5, 0, 0], ["Pd", "4i", 0, 0.1685, 0], ["Pd", "4j", 0, 0.1572, 0.5], ["Ga", "2c", 0.5, 0, 0.5]], "relaxed_in": "r²SCAN", "starting_structure": "a calculated one from the Alexandria database"}, "ground_state": {"method": "r²SCAN", "program": "our DFT code", "energy_above_hull_meV_per_atom": 55, "magnetic_order": "none"}, "notes_on_the_results": {"notes": ["Within 1.5 eV of the Fermi level the density of states, per eV and atom and averaged over about 0.1 eV, is highest (1.40) at +1.30 eV. It stays above half of that from +0.68 to +1.43 eV. Within 1.5 eV of the Fermi level it is lowest (0.40) at −0.90 eV."]}, "run_times": {"this_property": ["Our DFT code, r²SCAN single point with density of states (12 atoms, 320 k-points, 1,960-point k-mesh for the density of states): 38 s on 16 vCPUs (AMD EPYC)."]}}